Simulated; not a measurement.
{"formula": "CsSbS2", "space_group": "P2_1/c", "property": "relaxed structure and ground state", "method": {"name": "AM05", "program": "VASP 6.6.1", "in_general": "The crystal is relaxed with density functional theory in VASP, a plane-wave PAW code, using AM05, a GGA functional, with spin. DFT starts from a learned potential's guess (PET-MAD or PET-OMat) where that lies near the starting structure, and from the starting structure too where the guess goes far. A few collinear magnetic orders are tried wherever a moment survives, and the relaxation keeps the starting symmetry unless such an order lowers it. All this is at 0 K, for perfectly ordered crystals, without zero-point energy, spin–orbit coupling, a Hubbard U or long-range dispersion forces. VASP gives the energies, forces and stresses, and our own optimiser moves the atoms and the cell, with the stress corrected for the finite cutoff."}, "values": {"volume_Å3_per_atom": 33.19, "density_g_per_cm3": 3.99, "band_gap_eV": 1.71, "least_direct_gap_eV": 1.9, "magnetic_order": "none"}, "structure": {"cell": {"a": 7.726, "b": 9.84, "c": 7.162, "beta": 102.74}, "sites": [["Cs", "4e", 0.1482, 0.0664, 0.2889], ["Sb", "4e", 0.4118, 0.6661, 0.3664], ["S", "4e", 0.1957, 0.7451, 0.5484], ["S", "4e", 0.3225, 0.0662, 0.8039]], "relaxed_in": "AM05", "starting_structure": "a measured one from the Crystallography Open Database", "before_relaxation": {"space_group": "P2_1/c", "cell": {"a": 7.715, "b": 9.784, "c": 7.059, "beta": 101.44}, "sites": [["Cs", "4e", 0.1556, 0.0738, 0.2877], ["Sb", "4e", 0.3987, 0.6651, 0.3505], ["S", "4e", 0.1885, 0.7451, 0.5447], ["S", "4e", 0.3118, 0.0662, 0.8022]]}}, "measured": ["Measured at an unlisted temperature: a = 7.715 Å, b = 9.784 Å, c = 7.059 Å and β = 101.44° (Doklady Akademii Nauk SSSR 251, 603, 1980; COD 1530125). The relaxed volume is 1.7% larger. In the measured cell, the relaxed fractional coordinates put every atom within 0.14 Å of its measured place."], "notes_on_the_results": {"notes": ["Relaxed CsSbS₂: space group P2_1/c, 16 atoms in the primitive cell, 33.19 Å³ per atom, 3.99 g/cm³", "Neighbours: Cs has 8 S at 3.57 to 3.99 Å and 1 Sb at 3.93 Å [1 more S at 4.48 Å]. Sb has 4 S at 2.40 to 2.94 Å [SbS₄, with angles of 87 to 174°]. S1 has 2 Sb at 2.46 and 2.66 Å (101° apart) and 4 Cs (1 at 3.57, 1 at 3.63 and 2 at 3.64 Å). S2 has 2 Sb at 2.40 and 2.94 Å (93° apart) and 4 Cs at 3.64 to 3.99 Å. The shortest Sb–Sb distance is 3.88 Å.", "Elemental S couldn't be calculated in AM05, so there is no formation energy.", "Magnetism: no moments survive from a start with parallel spins.", "Band gap (AM05): 1.71 eV, indirect, from a point near k = (0.06, 0, 0.33) to a point near k = (0.37, 0, 0). The least direct gap is 1.90 eV, at the zone-boundary point k = (0.5, 0, 0). Here k is in the reciprocal axes of the conventional cell."]}, "run_times": {"this_calculation": ["VASP, AM05 single point, 2 runs (16 atoms): 2.0 min (12 k-points, spin-polarised, light settings) and 2.4 min (40 k-points) on 32 vCPUs (AMD EPYC).", "The learned potential PET-OMat, finite-difference Hessian to precondition DFT's relaxation (16 atoms): 10 s on 4 vCPUs (AMD EPYC).", "VASP, AM05 relaxation (16 atoms, 12 k-points, 5 steps): 3.8 min on 32 vCPUs (AMD EPYC).", "VASP, AM05 single point with band energies (16 atoms, 20 k-points, bands at 98 k-points): 7.8 min on 32 vCPUs (AMD EPYC).", "Together these used 8.5 vCPU-hours."]}}